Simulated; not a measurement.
{"formula": "Rh5Ga2As", "space_group": "Pbam", "property": "electric field gradients and quadrupole couplings", "method": {"name": "r²SCAN", "program": "dft", "known_error": "In our tests on 74 crystals, 83 quadrupole couplings of various elements lay typically 10% from the measured ones, and within 25% four times in five, though small ones can be far off."}, "notes": ["The gradients are for atoms at rest. Vzz is the tensor's principal value of largest size. A coupling is the size of eQVzz/h, for the isotope's tabulated quadrupole moment Q (Stone, IAEA, INDC(NDS)-0833, 2021). A site's number counts its element's sites in the structure's order."], "caution": "Some of these results are doubtful; see the notes after them.", "structure": {"cell": {"a": 5.455, "b": 10.184, "c": 4.015}, "sites": [["Rh", "2a", 0, 0, 0], ["Rh", "4g", 0.1374, 0.2761, 0], ["Rh", "4h", 0.1673, 0.6033, 0.5], ["Ga", "4h", 0.1122, 0.8501, 0.5], ["As", "2c", 0, 0.5, 0]], "relaxed_in": "r²SCAN", "starting_structure": "a calculated one from the Materials Project"}, "values": {"sites": {"Rh1": {"Vzz_1e21_V_per_m2": 3.61, "asymmetry": 0.4}, "Rh2": {"Vzz_1e21_V_per_m2": 3.48, "asymmetry": 0.17}, "Rh3": {"Vzz_1e21_V_per_m2": -2.47, "asymmetry": 0.93}, "Ga": {"Vzz_1e21_V_per_m2": 6.71, "asymmetry": 0.01, "isotope": "69Ga", "quadrupole_coupling_size_MHz": 27.7, "highest_NQR_line_MHz": 13.9}, "As": {"Vzz_1e21_V_per_m2": 10.0, "asymmetry": 0.03, "Vzz_axis": "along a", "isotope": "75As", "quadrupole_coupling_size_MHz": 75.3, "highest_NQR_line_MHz": 37.6}}}, "ground_state": {"method": "r²SCAN", "program": "dft", "energy_above_hull_meV_per_atom": 12, "magnetic_order": "none"}, "notes_on_the_results": {"notes": ["Among the atoms of As, Vzz lies along 2 different directions.", "By Löwdin's projections, As's p orbital along the axis of Vzz holds 1.07 electrons, and the two across it 1.13 each on average. These counts move charge from anions to cations, so they compare only between sites with like neighbours, and to about 0.03 electron. In our tests an imbalance of under 0.2 electron followed the gradient poorly.", "At Rh1, Rh2, Rh3 and Ga, a coarser mesh of k-points may change the gradient by up to a quarter, or by 0.04 × 10²¹ V/m² where it is small.", "Where the asymmetry is near 1, Vzz's sign and axis say little."]}, "run_times": {"this_property": ["r²SCAN single point with electric field gradients, 2 runs (16 atoms): 12 s (400 k-points) and 24 s (880 k-points) on 16 vCPUs (AMD EPYC).", "r²SCAN single point (16 atoms, 400 k-points): 18 s on 16 vCPUs (AMD EPYC).", "Together these used 14 vCPU-minutes."]}}